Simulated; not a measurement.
{"material": "amorphous Zr₃₇La₃₁Al₂₅Nb₇ oxide", "nominal_atomic_percent": {"Al": 9.07, "La": 11.25, "Nb": 2.54, "O": 63.7, "Zr": 13.43}, "how_its_cells_were_made": "The learned potential PET-MAD-S 1.6 cooled 6 melts of about 99 atoms (starting temperature 3800 to 4500 K) at 84 to 98 K/ps, with its pressure corrected to DFT's, to 45% of their starting temperature, and then to 300 K in a few ps. VASP, in r²SCAN+rVV10 without spin, then relaxed each glass's atoms and volume at 0 K. Springs kept the hot anions from pairing. So fast a quench leaves more disorder than a real glass has, and the composition may really crystallise or unmix.", "cell": "Number 1 of 6. One cell's values scatter about the glass's.", "atoms_in_the_cell": {"Al": 9, "La": 11, "Nb": 2, "O": 63, "Zr": 14}, "structure": {"method": "A learned potential's quench, last relaxed in r²SCAN+rVV10 by our DFT code.", "cubic_cell_side_angstrom": 11.043, "positions_angstrom": {"Al": [[1.42, 3.37, 10.44], [10.42, 5.56, 9.56], [5.0, 6.18, 7.29], [2.21, 10.8, 2.28], [3.16, 1.14, 10.76], [3.91, 9.05, 1.29], [6.37, 10.27, 10.98], [9.06, 2.95, 4.48], [8.44, 0.08, 4.16]], "La": [[7.2, 8.78, 2.53], [1.94, 6.53, 7.78], [1.23, 1.65, 4.88], [4.67, 0.19, 4.46], [4.87, 4.21, 9.93], [0.08, 8.66, 3.57], [3.72, 7.37, 4.26], [7.21, 7.48, 9.54], [6.44, 2.15, 1.89], [0.71, 9.57, 10.61], [10.4, 3.13, 7.33]], "Nb": [[4.28, 9.8, 8.2], [5.54, 5.88, 1.56]], "O": [[4.87, 7.63, 2.02], [6.94, 0.89, 10.97], [8.04, 10.33, 5.7], [2.65, 8.87, 8.38], [5.36, 10.12, 1.36], [5.65, 6.42, 10.8], [1.74, 6.58, 2.96], [0.72, 6.61, 9.97], [7.44, 6.29, 2.29], [5.93, 6.71, 5.8], [1.29, 10.4, 4.72], [7.59, 9.03, 0.19], [3.07, 9.41, 2.89], [2.78, 7.99, 0.37], [1.57, 1.88, 0.4], [6.67, 4.26, 0.83], [2.82, 10.62, 0.59], [3.69, 5.54, 6.1], [4.1, 4.77, 1.33], [2.91, 11.04, 6.9], [9.0, 2.73, 0.91], [5.21, 7.99, 7.69], [8.2, 4.01, 3.37], [0.49, 10.8, 2.07], [5.26, 2.79, 7.94], [3.8, 5.77, 8.64], [0.04, 9.57, 8.37], [1.62, 2.74, 7.03], [10.49, 5.36, 1.92], [2.79, 1.18, 3.04], [8.23, 8.21, 7.46], [10.66, 3.59, 4.96], [8.35, 5.16, 6.13], [10.76, 6.36, 4.76], [8.35, 2.99, 8.74], [6.36, 5.32, 8.15], [6.83, 0.49, 3.54], [2.82, 2.87, 9.48], [8.07, 7.5, 4.75], [10.73, 0.61, 6.63], [9.5, 1.44, 3.61], [10.45, 5.82, 7.79], [9.1, 9.82, 3.19], [11.02, 3.86, 9.61], [10.49, 8.76, 6.01], [4.26, 2.17, 0.62], [4.69, 2.82, 3.18], [3.8, 2.13, 5.63], [10.28, 0.66, 10.81], [2.44, 4.12, 3.84], [8.39, 2.46, 6.03], [8.94, 5.77, 10.49], [8.42, 0.0, 8.76], [5.39, 10.34, 6.75], [0.12, 8.11, 1.19], [0.68, 2.88, 2.6], [5.5, 9.6, 9.64], [5.57, 9.02, 4.4], [5.24, 5.5, 3.58], [3.72, 0.45, 9.22], [2.14, 8.02, 5.91], [1.81, 4.51, 0.65], [6.18, 3.95, 5.42]], "Zr": [[4.25, 3.95, 4.85], [2.9, 3.08, 2.0], [0.52, 4.94, 3.56], [1.47, 6.62, 0.89], [9.5, 6.9, 6.24], [8.67, 4.8, 1.26], [1.32, 9.7, 6.67], [7.04, 3.59, 7.21], [9.42, 10.25, 7.24], [8.61, 1.47, 10.05], [6.61, 8.66, 6.11], [7.16, 5.61, 4.47], [3.36, 1.92, 7.66], [10.63, 1.51, 1.63]]}}, "density": {"method": "The volume that VASP's r²SCAN+rVV10 gave after the learned potential's quench.", "known_error": "It was 4% from the measured density (root mean square) in 45 oxide glasses and dense films.", "g_per_cm3": 5.23}, "thermal_conductivity": {"method": "Calculated by the harmonic theory of Allen and Feldman, in r²SCAN+rVV10 without spin, by our plane-wave PAW DFT code. That relaxed the cell's atoms again at its volume, to 0.003 eV/Å, and found its force constants by perturbation theory, at 500 eV and Γ. They were interpolated to 4×4×4 wavevectors, with the long-ranged forces of the Born charges. A mode's diffusivity sums its couplings to the others by the heat flux, and we gave that sum's delta function a Gaussian's standard deviation of 1.1 meV, which is four spacings of the lower half of the modes. The modes have Bose–Einstein statistics, and the structure is frozen at every temperature. Anharmonicity, the long free paths of sound waves, any electrons' heat and a film's interfaces are left out.", "known_error": "It usually reads low, and it failed its check on films. For about 55 bulk oxide glasses at room temperature, it gave a median 0.8 of the measured value, and 0.65 to 1.1 for eight in ten. About a quarter of those were measured as diffusivities, which we multiplied by our own heat capacities. For 19 oxide and nitride films the median was 0.8 too, but that range was 0.5 to 1.6, and it predicted the changes between one laboratory's films no better than assuming none. In–Zn and In–Ga–Zn oxides read 0.45 to 0.75, and no oxide of Hf or Zr could be checked. Other temperatures are nearly unchecked, and the cold values can be much lower still, as Si₃N₄'s was at 100 K.", "at_300_k_w_per_m_k": 0.838, "along_x_y_and_z_at_300_k_w_per_m_k": [0.827, 0.81, 0.877], "by_temperature_w_per_m_k": {"100 K": 0.398, "150 K": 0.565, "200 K": 0.687, "250 K": 0.775, "300 K": 0.838, "400 K": 0.916, "500 K": 0.959, "600 K": 0.986}}, "dielectric_response": {"method": "Perturbation theory in r²SCAN+rVV10 by our DFT code, on a shifted 2×2×2 mesh, with the ions' part from the harmonic modes at Γ. One soft mode can dominate that part in a cell.", "known_error": "These weren't themselves checked against measurements. In 356 oxide cells both constants were a median 2% above those of a method in VASP, whose static constant erred by about 25% against measured oxides. That one was 1.6 to 1.8 times too high for five of nine films with much La or Zr, and only 0.4 to 0.6 of the four highest measured constants, those of Nb₂O₅, SrTa₂O₆, LaLuO₃ and a bismuth borate.", "electronic_dielectric_constant": 4.08, "static_dielectric_constant": 20.4, "mean_born_charges_e": {"Al": 2.87, "La": 4.2, "Nb": 5.55, "O": -2.43, "Zr": 4.99}}, "run_times": ["r²SCAN+rVV10 relaxation, perturbation theory with a field and Allen–Feldman sums in our DFT code (99 atoms): 593 s on 16 vCPUs (AMD EPYC)."]}